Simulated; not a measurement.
{"formula": "Mg2V2O7", "space_group": "P-1", "property": "Bader charges", "method": {"name": "r²SCAN, with Bader's analysis of the density", "program": "our DFT code", "known_error": "In our tests on over 100 crystals, our DFT code's and VASP's mean charges of an element differed by 0.01 e in the median, and by about 0.3 e at most, in perchlorates, where our DFT code's match a calculation with all the electrons."}, "notes": ["Sites are numbered by element in the order of the structure's list, and are given only where an element's atoms differ by 0.05 e or more.", "A Bader charge is not an oxidation state: in a salt it's usually smaller, and in an alloy it also counts how the atoms share the space.", "Our own script averages the atoms' charges, and gives any maximum of the density on a bond between two like atoms of a non-metal or metalloid to those atoms.", "The remaining notes are on the crystal's structure and ground state.", "A real form can lie above another if it is made at high pressure or temperature. DFT can also misrank two forms, as r²SCAN puts rutile above anatase, and hcp Co above bcc.", "In our tests on thirteen oxides of pentavalent V, the gap in r²SCAN was from 13% narrower than the measured one to 30% wider, and more often wider."], "structure": {"cell": {"a": 4.93, "b": 5.406, "c": 10.592, "alpha": 101.01, "beta": 102.39, "gamma": 98.56}, "sites": [["Mg", "2i", 0.012, 0.2896, 0.084], ["Mg", "2i", 0.074, 0.2869, 0.5832], ["V", "2i", 0.3575, 0.2906, 0.8634], ["V", "2i", 0.4621, 0.1523, 0.3598], ["O", "2i", 0.1323, 0.4598, 0.7862], ["O", "2i", 0.1925, 0.0783, 0.9329], ["O", "2i", 0.2094, 0.0543, 0.4378], ["O", "2i", 0.2642, 0.6148, 0.5402], ["O", "2i", 0.2929, 0.5812, 0.0448], ["O", "2i", 0.3172, 0.2636, 0.2344], ["O", "2i", 0.3982, 0.1195, 0.7095]], "relaxed_in": "r²SCAN", "starting_structure": "a measured one from the Crystallography Open Database"}, "values": {"mean_charges_e": {"Mg": 1.78, "V": 2.31, "O": -1.17}, "charges_of_unlike_sites_e": {"O1": -1.18, "O2": -1.14, "O3": -1.23, "O4": -1.2, "O5": -1.25, "O6": -1.03, "O7": -1.14}, "mean_basin_volumes_Å3": {"Mg": 4.8, "V": 7.1, "O": 15.5}}, "ground_state": {"method": "r²SCAN", "program": "our DFT code", "energy_above_hull_meV_per_atom": 9, "magnetic_order": "none"}, "notes_on_the_results": {"notes": ["The remaining notes are on the crystal's structure and ground state.", "The crystal lies 9 meV per atom above another structure of this formula, a measured one (COD 9009746) in space group P2_1/c."]}, "run_times": {"this_property": ["Our DFT code, r²SCAN single point with Bader charges (22 atoms, 168 k-points): 23 s on 16 vCPUs (AMD EPYC)."]}}